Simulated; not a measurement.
{"formula": "Mg2ScTi3S8", "space_group": "R-3m", "property": "band gap", "method": {"name": "HSE06, without phonons or spin–orbit coupling", "program": "dft", "known_error": "In our tests on 44 magnetic insulators of 3d metals, HSE06 missed the measured gap, mostly an edge of absorption, by 0.7 eV on average, and was usually too wide."}, "notes": ["Whether the gap is direct is judged in the zone of the magnetic cell, which is twice as large as the crystal's primitive cell and folds its bands.", "HSE06 can hold up moments and open a false gap in a compound that is really a metal, as many with one d electron or a mixed valence are.", "The remaining notes are on the crystal's structure and ground state.", "r²SCAN can give a metal moments that are too large, or that the real one lacks, and can choose the wrong order."], "caution": "The crystal's structure or ground state is in some doubt; see the notes after the results.", "structure": {"cell": {"a": 7.344, "c": 18.288}, "sites": [["Mg", "6c", 0, 0, 0.3728], ["Sc", "3a", 0, 0, 0], ["Ti", "9d", 0.5, 0, 0.5], ["S", "6c", 0, 0, 0.2402], ["S", "18h", 0.1568, 0.8432, 0.089]], "relaxed_in": "r²SCAN", "starting_structure": "a calculated one from the Materials Project"}, "values": {"band_gap_eV": 1.45, "gap_type": "indirect", "least_direct_gap_eV": 1.69, "sizes_of_the_largest_moments_within_atomic_spheres_μB": {"Ti": 0.82}}, "ground_state": {"method": "r²SCAN", "program": "dft", "energy_above_hull_meV_per_atom": 56, "band_gap_eV": 0.0, "magnetic_order": "antiferromagnetic", "kind_of_order_is_decided_in_this_method": false}, "notes_on_the_results": {"notes": ["The structure was relaxed as a metal's, since r²SCAN leaves it no gap.", "The remaining notes are on the crystal's structure and ground state.", "The magnetic order is undecided, since the lowest states are too close to rank with confidence.", "The ground state's bands, in r²SCAN, touch or overlap only slightly, and that functional can close a real gap."]}, "run_times": {"this_property": ["HSE06 single point with band energies, 2 runs (28 atoms, 32 k-points, spin-polarised): 2.1 min (bands at 2 k-points) and 2.8 min (bands at 3 k-points) on 32 vCPUs (Intel Xeon)."]}}